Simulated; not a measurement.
{"subject": "A step of wet etching: the In–P bond of In(OH)₂(H₂O)–PH₂, attacked in water by HCl, with 3 further water molecules", "context": "The cluster is a free molecule that stands for one site of InP, with no lattice to hold it. A metal starts with at most four neighbours here, fewer than it has in many solids, and so may react far more easily than its film. Its levels include its uptake of water, which is taken to be fast, so they aren't like for like with a nonmetal's. It can take up only the case's own few waters, which it shares with any second metal, so it may still have too few. The etchant is met in hydrochloric acid and the SC-2 clean. Clusters and etchants are crossed systematically, so this needn't be a workable etch, and one step's rate isn't a film's etch rate.", "cluster_smiles": "[OH][In:1]([OH])(<-[OH2])[PH2:2]", "etchant_smiles": "[ClH:3]", "numbered_atoms": "1 is the centre, 2 leaves it, and 3 or an atom like it attacks. Protons on N, O, S and halogens are free to move, so the names are of the starting forms.", "total_charge": 0, "method": {"search": "A learned potential (OrbMol-v2), with a correction for the solvent that we fitted to DFT, searched at random for the complexes, intermediates and saddles, with protons passing directly or by way of the other molecules. It kept only paths on which the named etchant breaks the named bond, though a water may bind the centre too, and which leave the cluster's other bonds whole. So an attack by another of the molecules, on another bond or on a capping group may be faster. Most of that search ran on a quicker network that we taught to copy the potential, which then refined the lowest. A second search tried more of the waters on each metal, and other ways of sharing them and their protons, at the minima and saddles of the likelier paths, and a third did so again at those that then seemed to decide the barrier. DFT converged those that seemed clearly lower, and ωB97M-V chose among them. B3LYP-D4 binds each of a metal's ligands about 10 kJ/mol more weakly than ωB97M-V. That, and its liking for H₃O⁺, were then allowed for in choosing those forms, the paths and the side wells. All structures are closed shells, so no path by way of radicals, or of the solid's own electrons and holes, was searched.", "structures_and_vibrations": "B3LYP-D4 in PySCF, in a C-PCM continuum of water with SMD's radii (but at least 2 Å for metals), then converged the lowest candidates, followed each saddle downhill to both its ends by relaxations in short steps, and gave the vibrations, by differences of its forces. Its basis is def2-SVP on H to F, and def2-TZVP on heavier atoms without the main groups' f functions, with diffuse functions on N, chalcogens and halogens. Every structure, vibration and energy here is from DFT or beyond. ", "energies": "Final energies are single points by PySCF, in the def2-TZVPD basis with density fitting, in SMD's continuum of water at 25 °C, with SMD18's radii for Br and I and at least 2 Å for each metal. Elements past Kr have def2's scalar-relativistic core potentials, and there is no other relativity, no spin–orbit coupling and no counterpoise correction. The second continuum is C-PCM, with 1.2 times the van der Waals radii (1.32 Å for H, and at least 2.4 Å for metals) and no surface tensions. The values in a vacuum are on the same structures. There most ions with two or more negative charges don't bind their last electrons, which only the basis holds in. CCSD(T) is a composite estimate of its basis limit in a vacuum, with ωB97M-V's solvation energy added: Hartree–Fock in quadruple zeta, MP2's correlation extrapolated from triple and quadruple zeta (both by PySCF), and Psi4's DLPNO-CCSD(T) less its local MP2 in triple zeta, with its normal cut-offs, but for a tight one on pairs and looser ones on triples. The bases are jun-cc-pV(n+d)Z for H, B to F and Al to Cl, cc-pwCVnZ for the d block, and aug-cc-pwCVnZ less its highest diffuse shell for the heavier p block, with core potentials from Cu on. The d block's outer cores and the heavier p block's d shells are correlated, and other cores are frozen. On 14 small reactions of ours, the local approximation was 0.014 eV (0.6% of their mean size) from canonical CCSD(T) on average, and at most 0.04 eV (3%), and bound every complex a little too weakly.", "charges_and_bond_orders": "Charges, Wiberg's bond orders (both in intrinsic atomic orbitals) and frontier levels are ωB97M-V's in SMD. Atoms are numbered by their lines in that point's own structure, and angles are in degrees.", "free_energies": "A free energy adds to each method's energy the zero-point and thermal terms of a rigid rotor and harmonic oscillator, with Grimme's free-rotor entropy for soft modes, at 1 mol/L. Each state is the lowest arrangement that was found for it, with no symmetry number or entropy of conformers, so values are for one bond. Changes of conformer and of hydrogen bonds, the moves of protons away from an intermediate's centre or within the reactants' and products' complexes, and a metal's uptake of water are all taken to be fast.", "barriers_and_rates": "The barrier is the largest rise in free energy along the path, from the separate reactants, their complex, or any intermediate that is reached before that rise's top. B3LYP-D4, with estimated thermal terms, judges which minima off the path are so reached. But where such a minimum seemed deep enough to raise the barrier, and its way in lay within about 30 kJ/mol of that top, ωB97M-V at 25 °C settles it for all methods. Every method's barrier is along the path that is lowest by ωB97M-V, which needn't be its own lowest. Rates are Eyring's, with no tunnelling or recrossing. The continuum is that of pure water at 25 °C at every temperature, which is a rough stand-in for a hot or concentrated bath, and its own entropy is counted in the energy. Bringing molecules together costs a gas's entropy here, so a barrier from the separate reactants probably grows too fast with temperature, by roughly 15 kJ/mol in 100 K, and these rates give no reliable activation energy."}, "known_errors": "These calculations missed their check against measurements, in every method. On 31 measured rates of molecules in water, ωB97M-V's barriers are 13 kJ/mol (17%) off on average, which is over a hundredfold in rate. It orders 49 of 53 clearly different pairs of molecules' rates rightly, but its differences are about as far off as the measured ones are large. Against 19 etch rates of Si, Ge and their compounds, each taken as one site's barrier, it's 27 kJ/mol (30%) off, and orders only 16 of 21 clear pairs rightly, so it doesn't predict selectivities. Its 22 activation energies are 30 kJ/mol (51%) too low on average. No molecule tested an oxidation, fluoride's attack on Si, or any bond of Si or Ge but Si–O, and nothing tested HfO₂, ZrO₂, a low-k film or any III–V compound but AlN. For metals, ωB97M-V's barriers are 15 kJ/mol (29%) too low on average for eight exchanges on dissolved Al and Ga. Against nine etch rates of metals' oxides they are 44 (54%) too low, and order only 8 of 14 clear pairs rightly. In our own tests, three new searches in place of the one, with an earlier and less thorough way of following them up, moved 102 barriers by 4 kJ/mol (6%) on average, 13 of them by over 10, and by at most 26. Converging and vibrating the structures again in a triple-zeta basis on every atom moved 21 smaller cases' barriers by 1.2 kJ/mol (1.4%) on average, and by at most 4. The forces leave out the grid's response. Adding it, on a finer grid, moved 34 structures' free energies by 0.3 kJ/mol on average (0.4% of a typical barrier), and by at most 3.", "separate_reactants": {"about": "The zero of every level is the cluster alone at 1 mol/L, and the etchant together with its waters at 1 mol/L, each in the continuum. That leaves out the coming together of Cl⁻ and H₃O⁺ from a dilute bath, whose free energy is +22 kJ/mol by ωB97M-V at 1 mol/L, from three waters round each. Its metal has taken up no more water there, so the other levels include any that it then binds.", "cluster": {"centre": "In2", "centre's_charge": 1.38, "centre's_neighbours": [{"atoms": "In2–P5", "group": "PH₂, which leaves", "length_ang": 2.504, "bond_order": 0.9, "charge": -0.27}, {"atoms": "In2–O1", "group": "OH", "length_ang": 2.073, "bond_order": 0.56, "charge": -1.01, "hydrogen_bonds_accepted": 0, "angle_from_the_leaving_atom": 126}, {"atoms": "In2–O3", "group": "OH", "length_ang": 2.071, "bond_order": 0.56, "charge": -1.01, "hydrogen_bonds_accepted": 0, "angle_from_the_leaving_atom": 129}, {"atoms": "In2–O4", "group": "OH₂", "length_ang": 2.327, "bond_order": 0.24, "charge": -0.73, "hydrogen_bonds_accepted": 0, "angle_from_the_leaving_atom": 102}], "highest_filled_eV": -9.118, "lowest_empty_eV": 0.24}, "etchant_with_its_waters": {"molecules": "Cl⁻ + H₃O⁺ + 2 H₂O", "highest_filled_eV": -9.665}}, "mechanism": "binding first: the metal takes a new group, beside its waters or in place of one, and the bond breaks afterwards", "lowest_path_found": [{"point": "the reactants' complex", "molecules": "InH₉PO₄⁺ + Cl⁻ + 2 H₂O", "free_energy_at_25_C_kJ_per_mol": {"ωB97M-V": -57.0, "PBE0-D3(BJ)": -51.3, "r²SCAN-D4": -55.5, "LC-ωPBE-D3(BJ)": -49.4, "CCSD(T)": -53.0, "ωB97M-V in C-PCM": -69.0}, "energy_without_thermal_terms_by_ωB97M-V_kJ_per_mol": -129.9, "centre": "In2", "centre's_charge": 1.35, "centre's_neighbours": [{"atoms": "In2–P5", "group": "PH₂, which leaves", "length_ang": 2.495, "bond_order": 0.95, "charge": -0.24}, {"atoms": "In2–O1", "group": "OH", "length_ang": 2.075, "bond_order": 0.53, "charge": -0.94, "hydrogen_bonds_accepted": 1, "angle_from_the_leaving_atom": 141}, {"atoms": "In2–O3", "group": "OH₂", "length_ang": 2.257, "bond_order": 0.3, "charge": -0.74, "hydrogen_bonds_accepted": 0, "angle_from_the_leaving_atom": 115}, {"atoms": "In2–O4", "group": "OH₂", "length_ang": 2.355, "bond_order": 0.24, "charge": -0.74, "hydrogen_bonds_accepted": 0, "angle_from_the_leaving_atom": 99}, {"atoms": "In2–O9", "group": "OH₂", "length_ang": 2.372, "bond_order": 0.23, "charge": -0.74, "hydrogen_bonds_accepted": 0, "angle_from_the_leaving_atom": 99}]}, {"point": "saddle 1", "what": "Between the two ends of its descents, In2–Cl6 forms and In2–O8 breaks.", "unstable_mode_per_cm": "42i", "that_mode_mostly_changes": ["In2–Cl6"], "free_energy_at_25_C_kJ_per_mol": {"ωB97M-V": -44.6, "PBE0-D3(BJ)": -27.6, "r²SCAN-D4": -39.0, "LC-ωPBE-D3(BJ)": -32.9, "CCSD(T)": -36.5, "ωB97M-V in C-PCM": -66.7}, "energy_without_thermal_terms_by_ωB97M-V_kJ_per_mol": -104.0, "centre": "In2", "centre's_charge": 1.25, "centre's_neighbours": [{"atoms": "In2–P5", "group": "PH₂, which leaves", "length_ang": 2.502, "bond_order": 0.91, "charge": -0.25}, {"atoms": "In2–O1", "group": "OH₂", "length_ang": 2.539, "bond_order": 0.17, "charge": -0.75, "hydrogen_bonds_accepted": 0, "angle_from_the_leaving_atom": 90}, {"atoms": "In2–O3", "group": "OH", "length_ang": 2.078, "bond_order": 0.52, "charge": -0.93, "hydrogen_bonds_accepted": 1, "angle_from_the_leaving_atom": 170}, {"atoms": "In2–O4", "group": "OH₂", "length_ang": 2.386, "bond_order": 0.22, "charge": -0.72, "hydrogen_bonds_accepted": 0, "angle_from_the_leaving_atom": 98}, {"atoms": "In2–Cl6", "group": "Cl", "length_ang": 3.128, "bond_order": 0.22, "charge": -0.74, "hydrogen_bonds_accepted": 2, "angle_from_the_leaving_atom": 90}, {"atoms": "In2–O8", "group": "OH₂", "length_ang": 2.374, "bond_order": 0.23, "charge": -0.74, "hydrogen_bonds_accepted": 0, "angle_from_the_leaving_atom": 102}, {"atoms": "In2–O9", "group": "OH₂", "length_ang": 2.532, "bond_order": 0.17, "charge": -0.75, "hydrogen_bonds_accepted": 0, "angle_from_the_leaving_atom": 94}], "other_imaginary_modes_counted_as_real_per_cm": ["62i"]}, {"point": "intermediate 1", "what": "an intermediate with the bond whole, and a new group other than water on the metal", "molecules": "InH₅PO₂Cl + 4 H₂O", "free_energy_at_25_C_kJ_per_mol": {"ωB97M-V": -74.3, "PBE0-D3(BJ)": -79.1, "r²SCAN-D4": -73.4, "LC-ωPBE-D3(BJ)": -74.9, "CCSD(T)": -75.9, "ωB97M-V in C-PCM": -92.0}, "energy_without_thermal_terms_by_ωB97M-V_kJ_per_mol": -136.7, "centre": "In2", "centre's_charge": 1.23, "centre's_neighbours": [{"atoms": "In2–P5", "group": "PH₂, which leaves", "length_ang": 2.504, "bond_order": 0.93, "charge": -0.24}, {"atoms": "In2–O1", "group": "OH", "length_ang": 2.104, "bond_order": 0.47, "charge": -0.89, "hydrogen_bonds_accepted": 2, "angle_from_the_leaving_atom": 123}, {"atoms": "In2–O3", "group": "OH₂", "length_ang": 2.203, "bond_order": 0.34, "charge": -0.77, "hydrogen_bonds_accepted": 0, "angle_from_the_leaving_atom": 110}, {"atoms": "In2–Cl6", "group": "Cl", "length_ang": 2.446, "bond_order": 0.69, "charge": -0.55, "hydrogen_bonds_accepted": 0, "angle_from_the_leaving_atom": 121}]}, {"point": "saddle 2", "what": "Between the two ends of its descents, H19 moves from O8 to P5.", "unstable_mode_per_cm": "1093i", "that_mode_mostly_changes": ["O8–H19", "P5–H19"], "free_energy_at_25_C_kJ_per_mol": {"ωB97M-V": 19.7, "PBE0-D3(BJ)": 3.7, "r²SCAN-D4": 4.2, "LC-ωPBE-D3(BJ)": 4.7, "CCSD(T)": 18.8, "ωB97M-V in C-PCM": 5.0}, "energy_without_thermal_terms_by_ωB97M-V_kJ_per_mol": -36.8, "centre": "In2", "centre's_charge": 1.31, "centre's_neighbours": [{"atoms": "In2–P5", "group": "PH₃, which leaves", "length_ang": 2.533, "bond_order": 0.71, "charge": -0.02}, {"atoms": "In2–O3", "group": "OH", "length_ang": 2.094, "bond_order": 0.49, "charge": -0.95, "hydrogen_bonds_accepted": 1, "angle_from_the_leaving_atom": 109}, {"atoms": "In2–Cl6", "group": "Cl", "length_ang": 2.437, "bond_order": 0.71, "charge": -0.53, "hydrogen_bonds_accepted": 0, "angle_from_the_leaving_atom": 117}, {"atoms": "In2–O9", "group": "OH", "length_ang": 2.081, "bond_order": 0.53, "charge": -0.95, "hydrogen_bonds_accepted": 1, "angle_from_the_leaving_atom": 109}], "other_changing_bonds": [{"atoms": "P5–H19", "length_ang": 1.625, "bond_order": 0.62}, {"atoms": "O8–H19", "length_ang": 1.332, "bond_order": 0.32}]}, {"point": "intermediate 2", "what": "an intermediate with the bond whole, and a new group other than water on the metal", "molecules": "InH₉PO₄Cl + 2 H₂O", "free_energy_at_25_C_kJ_per_mol": {"ωB97M-V": -41.7, "PBE0-D3(BJ)": -28.3, "r²SCAN-D4": -42.7, "LC-ωPBE-D3(BJ)": -46.6, "CCSD(T)": -41.2, "ωB97M-V in C-PCM": -65.6}, "energy_without_thermal_terms_by_ωB97M-V_kJ_per_mol": -100.9, "centre": "In2", "centre's_charge": 1.34, "centre's_neighbours": [{"atoms": "In2–P5", "group": "PH₃, which leaves", "length_ang": 2.762, "bond_order": 0.42, "charge": 0.19}, {"atoms": "In2–O1", "group": "OH", "length_ang": 2.112, "bond_order": 0.48, "charge": -0.95, "hydrogen_bonds_accepted": 1, "angle_from_the_leaving_atom": 92}, {"atoms": "In2–O3", "group": "OH", "length_ang": 2.111, "bond_order": 0.48, "charge": -0.95, "hydrogen_bonds_accepted": 1, "angle_from_the_leaving_atom": 91}, {"atoms": "In2–O4", "group": "OH₂", "length_ang": 2.309, "bond_order": 0.25, "charge": -0.74, "hydrogen_bonds_accepted": 0, "angle_from_the_leaving_atom": 173}, {"atoms": "In2–Cl6", "group": "Cl", "length_ang": 2.512, "bond_order": 0.6, "charge": -0.59, "hydrogen_bonds_accepted": 0, "angle_from_the_leaving_atom": 93}, {"atoms": "In2–O7", "group": "OH₂", "length_ang": 2.341, "bond_order": 0.23, "charge": -0.75, "hydrogen_bonds_accepted": 0, "angle_from_the_leaving_atom": 88}]}, {"point": "saddle 3", "what": "Between the two ends of its descents, In2–P5 breaks.", "unstable_mode_per_cm": "62i", "that_mode_mostly_changes": ["In2–P5"], "free_energy_at_25_C_kJ_per_mol": {"ωB97M-V": -41.1, "PBE0-D3(BJ)": -22.2, "r²SCAN-D4": -35.1, "LC-ωPBE-D3(BJ)": -39.7, "CCSD(T)": -40.6, "ωB97M-V in C-PCM": -59.6}, "energy_without_thermal_terms_by_ωB97M-V_kJ_per_mol": -93.9, "centre": "In2", "centre's_charge": 1.43, "centre's_neighbours": [{"atoms": "In2–P5", "group": "PH₃, which leaves", "length_ang": 3.661, "bond_order": 0.1, "charge": 0.07}, {"atoms": "In2–O1", "group": "OH", "length_ang": 2.071, "bond_order": 0.53, "charge": -0.94, "hydrogen_bonds_accepted": 1, "angle_from_the_leaving_atom": 75}, {"atoms": "In2–O3", "group": "OH", "length_ang": 2.075, "bond_order": 0.52, "charge": -0.94, "hydrogen_bonds_accepted": 1, "angle_from_the_leaving_atom": 68}, {"atoms": "In2–O4", "group": "OH₂", "length_ang": 2.304, "bond_order": 0.26, "charge": -0.74, "hydrogen_bonds_accepted": 0, "angle_from_the_leaving_atom": 86}, {"atoms": "In2–Cl6", "group": "Cl", "length_ang": 2.436, "bond_order": 0.69, "charge": -0.55, "hydrogen_bonds_accepted": 0, "angle_from_the_leaving_atom": 175}, {"atoms": "In2–O7", "group": "OH₂", "length_ang": 2.306, "bond_order": 0.27, "charge": -0.74, "hydrogen_bonds_accepted": 0, "angle_from_the_leaving_atom": 81}]}, {"point": "the products' complex", "molecules": "InH₆O₄Cl + H₃P + 2 H₂O", "free_energy_at_25_C_kJ_per_mol": {"ωB97M-V": -45.4, "PBE0-D3(BJ)": -29.6, "r²SCAN-D4": -38.8, "LC-ωPBE-D3(BJ)": -46.1, "CCSD(T)": -48.3, "ωB97M-V in C-PCM": -63.8}, "energy_without_thermal_terms_by_ωB97M-V_kJ_per_mol": -96.2, "centre": "In2", "centre's_charge": 1.47, "centre's_neighbours": [{"atoms": "In2–P5", "group": "PH₃, which leaves", "length_ang": 4.322, "bond_order": 0, "charge": 0.06}, {"atoms": "In2–O1", "group": "OH", "length_ang": 2.068, "bond_order": 0.54, "charge": -0.94, "hydrogen_bonds_accepted": 1}, {"atoms": "In2–O3", "group": "OH", "length_ang": 2.069, "bond_order": 0.54, "charge": -0.95, "hydrogen_bonds_accepted": 1}, {"atoms": "In2–O4", "group": "OH₂", "length_ang": 2.311, "bond_order": 0.27, "charge": -0.74, "hydrogen_bonds_accepted": 0}, {"atoms": "In2–Cl6", "group": "Cl", "length_ang": 2.431, "bond_order": 0.68, "charge": -0.55, "hydrogen_bonds_accepted": 0}, {"atoms": "In2–O7", "group": "OH₂", "length_ang": 2.298, "bond_order": 0.27, "charge": -0.74, "hydrogen_bonds_accepted": 0}], "imaginary_modes_counted_as_real_per_cm": ["10i"]}], "barrier": {"at_25_C_kJ_per_mol": {"ωB97M-V": 94.0, "PBE0-D3(BJ)": 82.8, "r²SCAN-D4": 77.6, "LC-ωPBE-D3(BJ)": 79.7, "CCSD(T)": 94.7, "ωB97M-V in C-PCM": 97.0}, "range_over_the_methods_kJ_per_mol": 19.4, "that_range_as_percent_of_ωB97M-V's_barrier": 21, "by_ωB97M-V_it_runs": "from intermediate 1 to saddle 2", "its_parts_by_ωB97M-V_kJ_per_mol": {"energy_in_a_vacuum": 117.6, "the_continuum": -17.7, "zero_point_energy": -11.7, "thermal_enthalpy": -3.8, "minus_T_times_entropy": 9.6}, "the_same_rise_by_the_structures'_B3LYP-D4_kJ_per_mol": 86.7}, "rates": [{"celsius": 25, "barrier_by_ωB97M-V_kJ_per_mol": 94.0, "log10_of_the_rate_per_second_with_1_mol_per_L_of_etchant_with_its_parts_together": {"ωB97M-V": -3.7, "PBE0-D3(BJ)": -1.7, "r²SCAN-D4": -0.8, "LC-ωPBE-D3(BJ)": -1.2, "CCSD(T)": -3.8, "ωB97M-V in C-PCM": -4.2}}, {"celsius": 80, "barrier_by_ωB97M-V_kJ_per_mol": 95.3, "log10_of_the_rate_per_second_with_1_mol_per_L_of_etchant_with_its_parts_together": {"ωB97M-V": -1.2, "PBE0-D3(BJ)": 0.4, "r²SCAN-D4": 1.2, "LC-ωPBE-D3(BJ)": 0.9, "CCSD(T)": -1.3, "ωB97M-V in C-PCM": -1.7}}], "net_reaction": {"about": "That bond's reaction with the neutral reagent, between separate molecules in the continuum with no explicit water, each at 1 mol/L but for water, which is pure. Against eight measured equilibria, ωB97M-V's net reactions are 28 kJ/mol (109%) too favourable for the four in which HF replaces a borate's OH, and 6 (47%) off on average for the rest.", "smiles": "Cl + [OH][In]([OH])(<-[OH2])[PH2] >> P + [OH][In]([OH])(<-[OH2])[Cl]", "free_energy_at_25_C_kJ_per_mol": {"ωB97M-V": -66.9, "PBE0-D3(BJ)": -60.0, "r²SCAN-D4": -64.4, "LC-ωPBE-D3(BJ)": -66.9, "CCSD(T)": -66.4, "ωB97M-V in C-PCM": -64.1}, "energy_without_thermal_terms_by_ωB97M-V_kJ_per_mol": -64.8}, "starts_in_the_search": 10158, "series": ["In(OH)₂(H₂O) bound to an element of group V, in which what changes is the group that leaves", "M(OH)₂(H₂O)–PH₂, in which what changes is the element M", "In(OH)₂(H₂O)–PH₂ with each etchant"], "structures_ang": {"the separate cluster": ["O -0.096 2.036 -0.997", "In -0.152 0.070 -0.342", "O -2.199 -0.235 -0.430", "O -0.206 0.541 1.936", "P 1.709 -1.598 -0.503", "H 0.818 2.290 -1.194", "H -2.398 -1.174 -0.298", "H -0.864 1.218 2.169", "H 0.638 0.872 2.288", "H 0.824 -2.685 -0.745", "H 1.926 -1.335 -1.884"], "the reactants' complex": ["O 0.684 1.435 0.957", "In 0.406 -0.620 1.024", "O -0.491 -1.119 -0.986", "O -1.853 -0.134 1.477", "P 0.708 -2.579 2.539", "Cl 1.511 -0.003 -3.087", "O -0.182 2.250 -1.451", "O -2.406 0.799 -1.000", "O 2.421 -0.794 -0.216", "H 0.321 1.668 -2.059", "H 0.121 -0.856 -1.723", "H -1.941 0.492 2.215", "H -2.238 0.319 0.686", "H 2.071 -2.266 2.798", "H 0.222 -1.873 3.675", "H 1.629 1.639 1.034", "H 0.172 2.003 -0.549", "H -1.304 -0.574 -1.135", "H -3.190 0.995 -1.533", "H -1.697 1.452 -1.255", "H 2.766 -1.702 -0.250", "H 2.271 -0.534 -1.162"], "saddle 1": ["O 1.280 1.779 1.941", "In 0.590 0.037 0.228", "O -1.319 0.803 0.519", "O 1.084 1.997 -1.040", "P 2.902 -0.917 0.298", "Cl 0.168 -0.820 3.207", "O -2.704 -0.377 -1.396", "O -0.081 -0.500 -1.985", "O -0.531 -2.211 0.540", "H 0.651 2.518 1.962", "H -1.586 0.589 1.427", "H 0.711 1.935 -1.935", "H 0.699 2.803 -0.658", "H 2.451 -2.261 0.198", "H 3.094 -0.777 -1.106", "H 1.012 1.201 2.688", "H -2.317 0.115 -0.612", "H -3.242 0.271 -1.874", "H -1.076 -0.537 -1.964", "H 0.213 -1.390 -2.235", "H -1.464 -2.137 0.278", "H -0.534 -2.123 1.518"], "intermediate 1": ["O 1.006 -0.652 -0.936", "In 0.596 -1.189 1.057", "O -0.716 0.531 1.475", "O 1.954 1.823 -1.179", "P -0.551 -3.318 1.706", "Cl 2.553 -0.376 2.279", "O -2.834 0.321 -0.115", "O 0.444 2.828 0.829", "O -1.330 -0.461 -2.226", "H -3.411 -0.417 0.133", "H -1.552 0.473 0.923", "H 2.902 1.810 -0.979", "H 1.657 0.870 -1.105", "H -0.724 -3.717 0.351", "H 0.678 -4.018 1.858", "H 1.566 -1.323 -1.356", "H -2.357 0.020 -0.934", "H -1.239 0.233 -2.897", "H 1.062 2.531 0.108", "H 1.018 3.143 1.544", "H -0.432 -0.527 -1.791", "H -0.290 1.414 1.257"], "saddle 2": ["O -0.062 0.671 2.972", "In -0.497 -1.613 -1.489", "O 0.839 -0.329 -2.465", "O 1.768 -0.434 1.319", "P -2.303 -0.224 -0.382", "Cl -1.206 -3.303 -3.095", "O 1.298 1.539 -0.659", "O -0.884 2.052 0.833", "O 0.656 -2.512 -0.008", "H 0.647 0.206 2.447", "H 0.445 0.003 -3.287", "H 1.930 2.197 -0.983", "H 1.391 -1.229 0.850", "H -3.018 -1.037 0.517", "H -3.284 0.073 -1.347", "H -0.607 1.647 1.706", "H 0.406 1.143 3.677", "H 1.136 0.894 -1.417", "H -1.639 1.086 0.313", "H -0.070 1.981 0.260", "H 1.732 0.280 0.646", "H 1.323 -3.091 -0.408"], "intermediate 2": ["O 0.645 0.269 -2.027", "In -0.643 0.152 -0.358", "O -1.514 -0.257 1.521", "O -0.958 -2.086 -0.829", "P -0.017 2.728 0.418", "Cl -2.735 0.873 -1.548", "O 1.327 -0.568 0.683", "O 0.512 0.020 3.174", "O 1.000 -2.267 -2.642", "H 0.218 0.786 -2.726", "H -2.285 0.316 1.652", "H -0.264 -2.358 -1.492", "H -0.835 -2.655 -0.052", "H -0.868 3.346 1.356", "H 0.023 3.724 -0.579", "H 1.232 2.943 1.036", "H 2.107 -0.086 0.366", "H 1.247 -0.370 1.654", "H -0.355 -0.072 2.671", "H 0.525 -0.710 3.810", "H 0.705 -2.462 -3.544", "H 0.933 -1.267 -2.543"], "saddle 3": ["O 1.826 1.070 -0.489", "In -0.245 1.016 -0.484", "O -1.859 -0.205 -0.028", "O -0.170 -0.125 -2.485", "P 0.820 -2.142 1.030", "Cl -1.038 3.161 -1.323", "O -0.153 1.671 1.725", "O 2.425 1.084 2.089", "O -2.683 -1.029 -2.404", "H 2.164 0.355 -1.049", "H -2.444 0.248 0.598", "H 0.073 0.417 -3.253", "H -1.074 -0.505 -2.670", "H -0.069 -3.249 1.047", "H 0.413 -1.640 2.294", "H 1.929 -2.868 1.542", "H -0.750 1.143 2.279", "H 0.772 1.490 2.057", "H 2.370 1.047 1.089", "H 3.004 1.834 2.292", "H -2.534 -0.779 -1.446", "H -2.777 -1.994 -2.410"], "the products' complex": ["O -1.698 0.661 0.614", "In -0.033 0.505 -0.603", "O 1.192 1.978 -1.384", "O -1.499 0.769 -2.370", "P 0.606 -2.323 2.602", "Cl 0.617 -1.761 -1.196", "O 1.314 0.663 1.251", "O -3.683 0.009 -1.018", "O 3.495 1.463 -0.132", "H -1.518 0.239 1.467", "H 1.065 2.050 -2.342", "H -2.403 0.473 -2.067", "H -1.287 0.252 -3.164", "H 1.224 -3.479 2.065", "H -0.709 -2.661 2.196", "H 0.481 -2.825 3.923", "H 1.313 -0.167 1.774", "H 2.243 0.825 0.937", "H -4.398 0.660 -0.964", "H -3.065 0.224 -0.261", "H 3.991 0.754 -0.570", "H 2.751 1.690 -0.757"]}, "run_times": ["search by a learned potential (OrbMol-v2) plus a model of solvation, 7 runs (11 to 22 atoms): 74 to 1,272 s each on 16 vCPUs (AMD EPYC, Intel Xeon).", "convergence of saddles, with the descents to their ends, by B3LYP-D4 in C-PCM water, in PySCF, 4 runs (22 atoms): 374 to 676 s each on 8 vCPUs (Intel Xeon).", "relaxation of the lowest candidates by B3LYP-D4 in C-PCM water, in PySCF, 6 runs (22 atoms): 183 to 662 s each on 8 vCPUs (AMD EPYC, Intel Xeon).", "vibrations by B3LYP-D4 in C-PCM water, in PySCF, 9 runs (22 atoms): 442 to 819 s each on 16 vCPUs (AMD EPYC, Intel Xeon).", "def2-TZVPD single points in PySCF, in four functionals in SMD water, and in ωB97M-V also in C-PCM and a vacuum, 15 runs (2 to 22 atoms): 9 to 698 s each on 4 vCPUs (AMD EPYC, Intel Xeon).", "relaxation of the lowest candidates by B3LYP-D4 in C-PCM water, in PySCF, 5 runs (2 to 11 atoms): 14 to 324 s each on 4 vCPUs (AMD EPYC).", "vibrations by B3LYP-D4 in C-PCM water, in PySCF, 5 runs (2 to 11 atoms): 7 to 170 s each on 4 vCPUs (AMD EPYC).", "search by a learned potential (OrbMol-v2) plus a model of solvation, 3 runs (2 to 9 atoms): 9 to 236 s each on 4 vCPUs (AMD EPYC)."]}